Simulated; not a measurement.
{"formula": "Na2In2GeSe6", "space_group": "Cc", "property": "refractive index and optical absorption", "method": {"name": "r²SCAN+rVV10 by independent particles, moved to HSE06's gap, without excitons, local fields, phonons or spin–orbit coupling", "program": "dft", "known_error": "In our tests on 54 crystals with direct gaps over 1.2 eV, it missed the refractive index measured below the gap by 3% on average, while Abbe numbers were about a quarter too high, and absorption near the edge was often only half the measured."}, "notes": ["The onsets share the error of HSE06's gap. In our tests on 150 semiconductors to which it gave 1 to 4 eV, HSE06 missed the measured gap by 0.3 eV on average, and was up to about 1 eV too narrow in ionic ones.", "The remaining notes are on the crystal's structure and ground state.", "The gap in r²SCAN+rVV10 is typically 20 to 30% too narrow, by our tests."], "caution": "Some of these results are doubtful; see the notes after them.", "values": {"refractive_index_at_long_wavelengths": 2.34, "electronic_permittivity": 5.48, "refractive_index_at_589_nm": 2.51, "refractive_index_at_589_nm_by_polarisation": {"along b": 2.45, "at 26° from a": 2.53, "at 45° from c": 2.55}, "birefringence_at_long_wavelengths": 0.071, "birefringence_at_589_nm": 0.1, "abbe_number": null, "onset_of_direct_absorption_at_1_per_μm_eV": 2.71, "onset_above_band_gap_eV": 0.32, "onset_of_direct_absorption_at_10_per_μm_eV": 3.35, "direct_absorption_at_589_nm_per_μm": 0, "efficiency_of_an_ideal_solar_cell_0.5_μm_thick_by_direct_absorption_percent": 9.3}, "structure": {"cell": {"a": 12.725, "b": 8.096, "c": 12.822, "beta": 108.9}, "sites": [["Na", "4a", 0, 0.0763, 0], ["Na", "4a", 0.2184, 0.3052, 0.67], ["In", "4a", 0.0364, 0.4209, 0.3135], ["In", "4a", 0.3513, 0.0644, 0.0087], ["Ge", "4a", 0.2903, 0.226, 0.2551], ["Se", "4a", 0.0185, 0.2758, 0.4854], ["Se", "4a", 0.2103, 0.0038, 0.8112], ["Se", "4a", 0.213, 0.2578, 0.0636], ["Se", "4a", 0.25, 0.4603, 0.3461], ["Se", "4a", 0.4143, 0.2005, 0.6268], ["Se", "4a", 0.4847, 0.235, 0.2999]], "relaxed_in": "r²SCAN+rVV10", "starting_structure": "a measured one from the Crystallography Open Database"}, "measured": ["The measured optical gap is 2.47 eV, at an unstated temperature, taken here to be of the form with space group Cc (quoted by Zhou et al., Inorganic Chemistry Frontiers, 2022).", "A measured optical gap includes the effect of vibrations, which usually narrow it, by as much as 1 eV in the widest gaps. The exciton's binding lowers it too, and only some calculations include that. It can lie above a calculated one where the gap is indirect or forbidden, or where it is read from a Tauc plot, which depends on the kind of transition that is assumed."], "ground_state": {"method": "r²SCAN+rVV10", "program": "dft", "energy_above_hull_meV_per_atom": 0, "magnetic_order": "none"}, "notes_on_the_results": {"notes": ["Every transition is moved up by 0.57 eV, which makes the least direct gap 2.40 eV, as in HSE06. That is also its band gap, to within 0.02 eV.", "The transition across r²SCAN+rVV10's least direct gap, at Γ, is weak: its Kane energy 2|p|²/m is 0.41 eV, as a mean over polarisations. The first transition at that point whose mean Kane energy is 1 eV or more lies 0.27 eV higher.", "Direct absorption that is under 1 per μm, but can still matter in a thick piece, begins at the least direct gap of 2.40 eV.", "Some polarisation reaches 1 per μm at 2.65 eV, and at 2.83 eV all of them do, a spread of 0.19 eV. The first polarisation lies at 46° from a and the last along b, 90° apart.", "Up to 9 eV, the mean ε₂, smoothed by 0.1 eV, has peaks of 5.7 at 4.3 eV and 7.8 at 6.8 eV.", "The mean index rises by 0.1725 from 656 to 486 nm, for an Abbe number of 8.8, which doesn't count, since the crystal absorbs at or near those wavelengths.", "Sunlight (AM1.5G) offers 7.6 mA/cm² above the band gap of 2.39 eV, of which a film 500 nm thick on a mirror, with no reflection at its front, absorbs 4.8. With only the radiative loss of a perfect absorber with that gap, a film's efficiency would be 9.3%.", "Spin–orbit coupling, which is left out, narrows the band gap by 0.06 eV, and may move the onsets by as much."]}, "run_times": {"this_property": ["HSE06 single point with band energies (22 atoms, 18 k-points, bands at 5 k-points): 90 s on 32 vCPUs (AMD EPYC).", "r²SCAN+rVV10 single point with independent-particle optics, 2 runs (22 atoms, 30 k-points): 29 s (1 k-point for the optics, 41 empty bands) and 8.5 min (111 empty bands, k·p interpolation between the k-points) on 16 vCPUs (AMD EPYC).", "Together these used 3.2 vCPU-hours."]}}